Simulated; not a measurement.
{"material": "amorphous SiO₂/largely crystalline HfO₂ with an oxide layer of 75% Pa and 25% In", "family": "dipole layers between amorphous silica and largely crystalline hafnia", "design": {"dopant": "In", "codopant": "Pa", "share": 75}, "added_cations_1e14_per_cm2": {"In": 1.81, "Pa": 5.44}, "method": "Learned potentials made this structure. NEP89 quenched the two films, and PET-MAD relaxed them, and then, with every mass set to 25 u, melted the middle of the stack at 5000 K, held it at 3200 K for 4.5 ps, cooled it to 1400 K in 9 ps and then to 100 K, and relaxed it. r²SCAN at 500 eV (PAW, Γ point, dipole correction) then relaxed it for up to 12 steps, towards 0.12 eV/Å. Atoms tagged 0 stayed where the potentials put them, and those tagged 2 moved as one body. The undoped stacks' and crystalline oxides' values were calculated beforehand in the DFT code, with the same PAW files. A threshold shift is the vacuum step of a blank, which is the same stack with a layer of HfO₂, less this stack's.", "check_against_measurements": "This method missed its check: for six elements, differences between mean shifts were 0.32 V off, where 0.25 was allowed and predicting no change gives 0.44. That supports a large change's direction, and not its size. The other quantities are unchecked. No measured shift was compared for In. No measured shift was compared for Pa.", "limits": "There is no silicon channel, gate metal or fixed charge, and the layer was put at the interface by hand. The potentials have no explicit long-range electrostatics. PET-MAD's energies favour large dipoles more than r²SCAN's do, so it probably exaggerates differences between layers. The slab's free faces can set its gap. The melt's height is fixed by an assumed volume for each oxide, which the added thickness mostly repeats.", "note": "This is one small glass. Its step scatters from glass to glass by 0.6 to 1.2 V, depending on the layer, so only the mean of many is a prediction. A state's shares are as the DFT code divides it among the atoms, and another division would give other shares.", "zero_of_the_shifts": "The blank only adds HfO₂ to HfO₂, which should shift nothing, yet its vacuum step lies 0.26 ± 0.05 V from that of the stack with no layer, for an unknown cause. So the zero of these shifts is unsure by about that much, and those from the blank were mostly more negative than the measured ones. This layer's mean shift is negative from the blank and positive from the stack with no layer, so the calculation doesn't show which way it moves a threshold.", "threshold_shift_of_all_cells_V": {"mean": -0.176, "standard_error": 0.06, "cells": 127, "mean_from_the_stack_with_no_layer": 0.085}, "r2SCAN": {"vacuum_step_hafnia_less_silica_eV": -1.247, "slab_gap_eV": 3.018, "highest_filled_state_shares": {"Si": 0.02, "O": 0.93, "Hf": 0.0, "In": 0.01, "Pa": 0.04}, "lowest_empty_state_shares": {"Si": 0.0, "O": 0.1, "Hf": 0.01, "In": 0.0, "Pa": 0.89}, "threshold_shift_V": -0.293, "largest_force_left_eV_per_angstrom": 0.119, "dopants": {"In": {"effective_coordination_number": 4.34, "oxygen_bond_angstrom": 2.12, "share_of_its_oxygens_on_Si": 0.67, "share_of_its_oxygens_on_Hf": 0.11}, "Pa": {"effective_coordination_number": 5.24, "oxygen_bond_angstrom": 2.17, "share_of_its_oxygens_on_Si": 0.23, "share_of_its_oxygens_on_Hf": 0.58}}, "Si_O_Si_bridges": 39, "oxygens_on_one_Si": 18, "O_O_bonds": 0}, "structure_from_the_learned_potentials": {"cell_angstrom": [10.5, 10.5, 30.0], "elements": "Si O Si O O O O Si Si Si O Si Si O O O O O Si O O O Si Si O O Si O O Si Si O Si O O O O O Si O O Si O O O O O Si Si O O O O Si Si O O O O O O Si Si O O O O Si O Si O O O Hf Hf O Hf Hf O Hf Hf O O O O O O O O O Hf Hf Hf O O O O O O O Hf Hf Hf Hf O O O O Hf O O O Hf O O Hf O O O O O Hf O O O O O Hf O O O O Hf O Hf Hf Hf Hf O O O O O Hf O O O O In Pa O O O O O O O O O O O In Pa Pa O Pa O Pa O Pa", "tags": "11111001000011011001110101010110000100111000010100101100000111001011101122211121121121111122211112121112121211111212221211212212111211111211122111111111111111111111111111", "positions_angstrom": [[6.566, 5.528, 9.703], [5.707, 8.687, 11.581], [1.539, 2.534, 10.318], [4.568, 0.657, 11.566], [7.308, 1.098, 9.69], [4.228, 0.771, 6.071], [3.615, 0.023, 8.425], [0.521, 6.403, 10.168], [8.544, 1.323, 6.187], [1.654, 8.799, 6.691], [7.317, 7.693, 6.168], [6.32, 3.353, 6.223], [7.003, 7.721, 11.918], [7.201, 4.012, 9.668], [10.498, 6.438, 8.612], [6.896, 6.37, 11.043], [8.393, 8.4, 11.395], [3.289, 8.769, 6.522], [4.272, 9.977, 7.04], [2.522, 4.218, 14.704], [0.486, 7.981, 10.801], [6.881, 3.053, 15.025], [1.027, 1.058, 5.902], [6.531, 2.535, 9.294], [3.034, 5.487, 8.088], [5.159, 2.6, 10.123], [7.544, 6.204, 6.81], [3.45, 9.345, 12.918], [8.376, 9.32, 8.051], [4.345, 2.259, 11.472], [10.003, 5.155, 12.778], [3.107, 3.1, 7.197], [0.102, 6.146, 7.032], [7.594, 2.522, 5.638], [7.888, 10.376, 5.771], [0.104, 2.478, 11.012], [9.104, 5.886, 6.504], [1.35, 9.315, 8.233], [5.483, 7.001, 16.967], [3.338, 0.571, 17.773], [10.195, 5.452, 11.158], [2.081, 4.222, 7.732], [1.308, 1.248, 7.508], [0.946, 4.78, 6.725], [2.177, 1.953, 5.124], [2.831, 2.843, 11.233], [8.712, 1.345, 7.831], [4.939, 9.875, 12.457], [7.343, 9.203, 6.771], [6.665, 4.953, 6.23], [5.167, 5.117, 14.656], [1.139, 9.95, 5.644], [5.742, 7.131, 18.588], [3.52, 6.21, 9.433], [8.544, 0.18, 8.955], [5.803, 9.532, 7.163], [6.145, 2.661, 7.701], [0.892, 7.412, 6.383], [7.179, 6.339, 8.389], [8.452, 5.358, 13.069], [1.431, 3.582, 9.08], [9.807, 9.13, 11.211], [2.012, 0.276, 8.619], [4.918, 3.121, 5.386], [3.658, 7.798, 9.623], [10.025, 1.533, 5.542], [1.779, 0.922, 10.029], [7.938, 1.866, 14.743], [2.109, 6.02, 10.382], [3.613, 2.255, 5.897], [4.929, 5.462, 9.723], [5.895, 4.43, 18.864], [2.092, 9.705, 23.027], [9.098, 8.034, 24.157], [0.359, 5.597, 22.549], [0.21, 1.156, 18.075], [9.044, 2.665, 21.951], [6.945, 9.041, 14.978], [9.107, 4.608, 23.055], [0.416, 4.655, 19.413], [5.62, 8.018, 20.394], [7.349, 6.789, 24.285], [5.682, 9.739, 19.243], [7.265, 1.187, 21.798], [5.596, 1.642, 23.732], [1.378, 8.532, 18.408], [1.999, 6.018, 18.918], [3.954, 6.346, 20.576], [6.831, 6.101, 16.65], [7.596, 1.172, 17.975], [3.839, 0.306, 23.564], [7.34, 0.306, 23.576], [5.595, 8.042, 24.151], [0.246, 6.319, 20.639], [3.915, 3.723, 21.436], [9.075, 1.541, 20.228], [0.412, 1.255, 21.811], [3.85, 9.228, 24.867], [3.689, 3.387, 17.314], [9.099, 1.638, 23.748], [0.14, 0.319, 19.918], [2.044, 2.123, 18.004], [4.03, 0.336, 19.652], [3.859, 5.6, 22.548], [2.061, 1.071, 19.94], [2.098, 1.642, 23.73], [0.373, 8.918, 20.761], [2.087, 7.135, 22.351], [7.591, 5.527, 18.62], [3.812, 1.172, 21.731], [8.641, 8.784, 16.211], [2.144, 8.372, 15.323], [2.162, 2.607, 21.796], [5.609, 4.614, 23.044], [8.991, 4.301, 19.109], [0.338, 0.304, 23.575], [5.589, 7.134, 22.345], [3.848, 6.787, 24.288], [5.544, 1.71, 19.987], [0.344, 9.224, 24.876], [5.496, 8.362, 16.11], [7.266, 0.492, 19.759], [7.338, 9.227, 24.876], [1.119, 6.15, 16.279], [2.108, 4.612, 23.046], [0.349, 6.783, 24.294], [7.347, 3.695, 21.522], [7.364, 5.598, 22.547], [0.298, 3.742, 21.336], [10.293, 9.965, 12.462], [1.692, 2.041, 16.001], [5.597, 9.707, 23.015], [10.254, 1.518, 12.67], [7.394, 6.38, 20.507], [9.054, 0.358, 16.998], [9.097, 7.928, 20.343], [5.621, 2.668, 21.919], [2.094, 8.037, 24.156], [7.433, 8.989, 20.772], [3.329, 6.596, 12.84], [9.148, 9.685, 18.904], [9.101, 7.131, 22.349], [9.092, 9.701, 23.03], [2.012, 7.654, 20.232], [9.344, 2.042, 15.629], [3.639, 8.908, 20.409], [8.351, 1.649, 13.212], [4.129, 1.164, 14.99], [7.313, 5.236, 14.723], [0.155, 7.962, 16.888], [10.37, 3.613, 13.337], [0.739, 3.827, 17.6], [0.564, 6.029, 13.653], [9.2, 6.987, 18.51], [7.542, 0.444, 15.443], [1.438, 1.131, 13.627], [4.057, 6.24, 16.865], [9.645, 10.254, 10.026], [0.369, 10.022, 16.064], [4.815, 2.952, 12.838], [9.114, 4.918, 15.872], [2.815, 8.051, 11.475], [3.914, 4.891, 18.808], [2.296, 0.102, 15.201], [7.079, 7.596, 13.558], [2.639, 6.365, 14.681], [5.906, 10.134, 13.694], [4.528, 3.194, 14.942], [2.161, 3.498, 19.645], [0.303, 3.885, 15.551]]}, "structure_after_r2SCAN": {"cell_angstrom": [10.5, 10.5, 30.0], "elements": "Si O Si O O O O Si Si Si O Si Si O O O O O Si O O O Si Si O O Si O O Si Si O Si O O O O O Si O O Si O O O O O Si Si O O O O Si Si O O O O O O Si Si O O O O Si O Si O O O Hf Hf O Hf Hf O Hf Hf O O O O O O O O O Hf Hf Hf O O O O O O O Hf Hf Hf Hf O O O O Hf O O O Hf O O Hf O O O O O Hf O O O O O Hf O O O O Hf O Hf Hf Hf Hf O O O O O Hf O O O O In Pa O O O O O O O O O O O In Pa Pa O Pa O Pa O Pa", "tags": "11111001000011011001110101010110000100111000010100101100000111001011101122211121121121111122211112121112121211111212221211212212111211111211122111111111111111111111111111", "positions_angstrom": [[6.58, 5.543, 9.714], [5.741, 8.737, 11.635], [1.581, 2.534, 10.344], [4.666, 0.734, 11.65], [7.31, 1.105, 9.69], [4.228, 0.771, 6.071], [3.615, 0.023, 8.425], [0.562, 6.461, 10.16], [8.544, 1.323, 6.187], [1.654, 8.799, 6.691], [7.317, 7.693, 6.168], [6.32, 3.353, 6.223], [7.048, 7.761, 11.917], [7.21, 4.023, 9.68], [10.498, 6.438, 8.612], [6.898, 6.401, 11.056], [8.411, 8.438, 11.341], [3.289, 8.769, 6.522], [4.272, 9.977, 7.04], [2.663, 4.391, 14.809], [0.513, 8.033, 10.794], [6.964, 3.169, 15.053], [1.027, 1.058, 5.902], [6.536, 2.549, 9.296], [3.034, 5.487, 8.088], [5.158, 2.626, 10.121], [7.544, 6.204, 6.81], [3.507, 9.409, 12.957], [8.376, 9.32, 8.051], [4.398, 2.324, 11.507], [10.114, 5.21, 12.789], [3.107, 3.1, 7.197], [0.102, 6.146, 7.032], [7.594, 2.522, 5.638], [7.888, 10.376, 5.771], [0.158, 2.47, 11.063], [9.104, 5.886, 6.504], [1.35, 9.315, 8.233], [5.584, 7.105, 17.011], [3.299, 0.683, 17.768], [10.288, 5.489, 11.172], [2.081, 4.222, 7.732], [1.308, 1.248, 7.508], [0.946, 4.78, 6.725], [2.177, 1.953, 5.124], [2.855, 2.838, 11.288], [8.712, 1.345, 7.831], [5.004, 9.937, 12.529], [7.343, 9.203, 6.771], [6.665, 4.953, 6.23], [5.247, 5.262, 14.672], [1.139, 9.95, 5.644], [5.846, 7.302, 18.618], [3.55, 6.231, 9.406], [8.544, 0.18, 8.955], [5.803, 9.532, 7.163], [6.145, 2.661, 7.701], [0.892, 7.412, 6.383], [7.179, 6.339, 8.389], [8.565, 5.463, 13.071], [1.472, 3.578, 9.104], [9.829, 9.174, 11.183], [2.012, 0.276, 8.619], [4.918, 3.121, 5.386], [3.74, 7.824, 9.563], [10.025, 1.533, 5.542], [1.814, 0.928, 10.034], [8.028, 1.973, 14.793], [2.152, 6.094, 10.355], [3.613, 2.255, 5.897], [4.946, 5.474, 9.718], [5.948, 4.621, 19.011], [2.137, 9.913, 23.068], [9.143, 8.241, 24.198], [0.404, 5.805, 22.59], [0.213, 1.384, 18.164], [9.087, 2.864, 21.989], [7.085, 9.123, 14.996], [9.152, 4.815, 23.096], [0.453, 4.857, 19.436], [5.673, 8.201, 20.419], [7.394, 6.996, 24.326], [5.71, 9.911, 19.266], [7.284, 1.396, 21.844], [5.641, 1.849, 23.773], [1.395, 8.679, 18.5], [2.048, 6.196, 18.968], [4.008, 6.548, 20.609], [6.915, 6.179, 16.702], [7.662, 1.312, 18.016], [3.884, 0.514, 23.605], [7.385, 0.513, 23.617], [5.64, 8.25, 24.192], [0.288, 6.52, 20.686], [3.957, 3.94, 21.453], [9.107, 1.663, 20.311], [0.481, 1.463, 21.852], [3.895, 9.436, 24.908], [3.733, 3.546, 17.448], [9.144, 1.845, 23.789], [0.196, 0.492, 19.978], [2.056, 2.315, 18.064], [4.059, 0.502, 19.679], [3.904, 5.808, 22.589], [2.111, 1.269, 19.962], [2.142, 1.849, 23.771], [0.426, 9.112, 20.849], [2.132, 7.342, 22.392], [7.646, 5.666, 18.698], [3.843, 1.372, 21.77], [8.78, 8.873, 16.222], [2.178, 8.48, 15.422], [2.201, 2.822, 21.869], [5.654, 4.822, 23.086], [9.03, 4.435, 19.212], [0.382, 0.511, 23.616], [5.634, 7.342, 22.386], [3.893, 6.994, 24.329], [5.569, 1.873, 20.02], [0.389, 9.431, 24.917], [5.62, 8.438, 16.11], [7.29, 0.674, 19.806], [7.383, 9.434, 24.917], [1.22, 6.244, 16.24], [2.153, 4.819, 23.087], [0.394, 6.99, 24.335], [7.389, 3.894, 21.581], [7.408, 5.806, 22.588], [0.348, 3.947, 21.376], [10.256, 10.029, 12.443], [1.74, 2.181, 16.06], [5.642, 9.914, 23.056], [10.313, 1.559, 12.744], [7.475, 6.577, 20.548], [9.14, 0.502, 17.065], [9.164, 8.111, 20.364], [5.662, 2.865, 21.959], [2.139, 8.245, 24.197], [7.488, 9.179, 20.789], [3.354, 6.7, 12.818], [9.246, 9.816, 18.923], [9.146, 7.338, 22.39], [9.137, 9.909, 23.071], [2.059, 7.837, 20.279], [9.436, 2.186, 15.651], [3.678, 9.108, 20.455], [8.405, 1.729, 13.258], [4.17, 1.355, 14.984], [7.428, 5.363, 14.736], [0.243, 8.047, 16.925], [10.464, 3.672, 13.367], [0.772, 3.996, 17.63], [0.696, 6.044, 13.692], [9.323, 7.093, 18.535], [7.646, 0.543, 15.492], [1.419, 1.072, 13.796], [4.148, 6.364, 16.934], [9.686, 10.276, 9.983], [0.504, 10.125, 16.296], [4.874, 3.079, 12.849], [9.228, 5.071, 15.851], [2.959, 8.148, 11.421], [3.946, 5.04, 18.902], [2.401, 0.23, 15.392], [7.177, 7.672, 13.568], [2.785, 6.527, 14.703], [5.974, 10.184, 13.764], [4.629, 3.345, 14.952], [2.192, 3.703, 19.68], [0.43, 4.048, 15.559]]}, "run_times": ["melt and quench of 2 cells with the learned potential PET-MAD, 64 runs (170 atoms): 4,447 to 6,312 s each on 4 vCPUs (AMD EPYC).", "r²SCAN relaxation, 128 runs (170 atoms): 335 to 3,341 s each on 16 vCPUs (AMD EPYC, Intel Xeon).", "HSE06 single point, 4 runs (170 atoms): 583 to 734 s each on 16 vCPUs (AMD EPYC)."]}